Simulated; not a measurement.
{"formula": "Ni2Mn3V(PO4)6", "space_group": "P1", "property": "refractive index and optical absorption", "method": {"name": "r²SCAN+U by independent particles, moved to HSE06's gap, without excitons, local fields, phonons or spin–orbit coupling", "program": "dft", "known_error": "We have no test on magnets, and in our tests on 54 other crystals with direct gaps over 1.2 eV, it missed the refractive index measured below the gap by 3% on average."}, "notes": ["HSE06 can hold up moments and open a false gap in a compound that is really a metal, as many with one d electron or a mixed valence are.", "The onsets share the error of HSE06's gap. In our tests on 44 magnetic insulators of 3d metals, HSE06 missed the measured gap, mostly an edge of absorption, by 0.7 eV on average, and was usually too wide.", "Coordinates of k are in the reciprocal axes of the conventional cell.", "The remaining notes are on the crystal's structure and ground state.", "In our tests on oxides, the gap in r²SCAN with a U missed measured ones by 0.5 eV on average, and was about as often too wide as too narrow.", "r²SCAN+U can choose the wrong magnetic order, or give one to a crystal that really has none.", "With a U, an order of the d orbitals can distort a crystal far more than it really does."], "caution": "Some of these results are doubtful; see the notes after them.", "structure": {"cell": {"a": 8.205, "b": 8.419, "c": 8.422, "alpha": 119.93, "beta": 90.02, "gamma": 118.47}, "sites": [["Ni", "1a", 0, 0, 0], ["Ni", "1a", 0.4991, 0.9918, 0.4964], ["Mn", "1a", 0.135, 0.7087, 0.8563], ["Mn", "1a", 0.3608, 0.2832, 0.6421], ["Mn", "1a", 0.8561, 0.2787, 0.1405], ["V", "1a", 0.6435, 0.7117, 0.3595], ["P", "1a", 0.0443, 0.7781, 0.5355], ["P", "1a", 0.2474, 0.4965, 0.0409], ["P", "1a", 0.4567, 0.213, 0.2543], ["P", "1a", 0.545, 0.7972, 0.7549], ["P", "1a", 0.7475, 0.4922, 0.9559], ["P", "1a", 0.9523, 0.1991, 0.4526], ["O", "1a", 0.0461, 0.8137, 0.7354], ["O", "1a", 0.0846, 0.316, 0.0614], ["O", "1a", 0.1173, 0.1734, 0.4865], ["O", "1a", 0.188, 0.6251, 0.0089], ["O", "1a", 0.2435, 0.9419, 0.5466], ["O", "1a", 0.2586, 0.0552, 0.1005], ["O", "1a", 0.3066, 0.3687, 0.8794], ["O", "1a", 0.3805, 0.8215, 0.8152], ["O", "1a", 0.4085, 0.6707, 0.2406], ["O", "1a", 0.449, 0.1738, 0.4165], ["O", "1a", 0.5115, 0.4463, 0.3337], ["O", "1a", 0.525, 0.5895, 0.7019], ["O", "1a", 0.5634, 0.8326, 0.5887], ["O", "1a", 0.5871, 0.3087, 0.7581], ["O", "1a", 0.6139, 0.1784, 0.1773], ["O", "1a", 0.6726, 0.6019, 0.114], ["O", "1a", 0.7484, 0.984, 0.9171], ["O", "1a", 0.7515, 0.0096, 0.4251], ["O", "1a", 0.8197, 0.3764, 0.9976], ["O", "1a", 0.8883, 0.8169, 0.4948], ["O", "1a", 0.9087, 0.6815, 0.948], ["O", "1a", 0.9375, 0.1644, 0.2501], ["O", "1a", 0.9752, 0.4076, 0.6066], ["O", "1a", 0.9901, 0.5484, 0.3769]], "relaxed_in": "r²SCAN+U (U = 2.4 eV on Ni, 1.7 eV on Mn and 1 eV on V)", "starting_structure": "a calculated one from the Materials Project"}, "values": {"refractive_index_at_long_wavelengths": 1.94, "electronic_permittivity": 3.78, "refractive_index_at_589_nm": 2.12, "refractive_index_at_589_nm_by_polarisation": {"at 5° from c": 2.03, "at 5° from a": 2.06, "perpendicular to the ac plane": 2.27}, "birefringence_at_long_wavelengths": 0.067, "birefringence_at_589_nm": 0.233, "abbe_number": null, "onset_of_direct_absorption_at_1_per_μm_eV": 2.39, "onset_above_band_gap_eV": 0.2, "onset_of_direct_absorption_at_10_per_μm_eV": 2.49, "direct_absorption_at_589_nm_per_μm": 0, "efficiency_of_an_ideal_solar_cell_0.5_μm_thick_by_direct_absorption_percent": 13.7}, "ground_state": {"method": "r²SCAN+U", "program": "dft", "energy_above_hull_meV_per_atom": 54, "magnetic_order": "ferrimagnetic"}, "notes_on_the_results": {"notes": ["Every transition is moved up by 1.33 eV, which makes the least direct gap 2.24 eV, as in HSE06. The band gap in HSE06 is 2.19 eV, and without phonons nothing is absorbed between the two.", "The transition across r²SCAN+U's least direct gap, at a point near k = (0, 0.32, 0), is forbidden or nearly so: its Kane energy 2|p|²/m is under 0.01 eV. No transition at that point up to 3.0 eV higher has a mean Kane energy of 1 eV.", "The polarisations' onsets lie close together: their spread, from where one reaches 1 per μm to where all do, is 0.03 eV.", "Up to 9 eV, the mean ε₂, smoothed by 0.1 eV, has peaks of 2.4 at 2.6 eV, 2.0 at 3.8 eV, 2.2 at 5.1 eV and 2.4 at 6.5 eV.", "The mean index rises by 0.4073 from 656 to 486 nm, for an Abbe number of 2.8, which doesn't count, since the crystal absorbs at or near those wavelengths.", "Sunlight (AM1.5G) offers 10.8 mA/cm² above the band gap of 2.19 eV, of which a film 500 nm thick on a mirror, with no reflection at its front, absorbs 7.9. With only the radiative loss of a perfect absorber with that gap, a film's efficiency would be 13.7%. That is as uncertain as the absorption near the edge.", "The shift exceeds the gap that it corrects, so the strength of the absorption near the edge is uncertain. Where that absorption is strong, the index is uncertain too, even at long wavelengths. In a magnet one shift for all transitions is crude, and those within an ion's own shell, which colour many such crystals, are missing.", "The remaining notes are on the crystal's structure and ground state.", "The crystal's relaxation began in space group R3 with 36 atoms in the primitive cell, and didn't keep that symmetry.", "In rougher runs, whose k-points may differ, another magnetic order lies only 3.7 meV per Ni or Mn or V atom above the one that is given, and has a gap in r²SCAN+U that is about 0.3 eV wider."]}, "run_times": {"this_property": ["HSE06 single point with band energies (36 atoms, 3×3×3 k-mesh, bands at 8 k-points, spin-polarised): 4.7 min on 16 vCPUs (AMD EPYC).", "r²SCAN+U single point with independent-particle optics (36 atoms, 144 k-points, 36-point k-mesh for the optics, 261 bands, k·p interpolation between the k-points, spin-polarised): 4.5 min on 16 vCPUs (AMD EPYC).", "r²SCAN+U single point with independent-particle optics (36 atoms, 144 k-points, 1 k-point for the optics, 75 empty bands, spin-polarised): 9.0 min on 16 vCPUs (AMD EPYC).", "Together these used 4.8 vCPU-hours."]}}